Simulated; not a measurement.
{"formula": "RbAg3S2", "space_group": "C2/m", "property": "elastic stiffness", "method": {"name": "r²SCAN, from the stresses under strains of about 1% with the atoms relaxed, at 0 K", "program": "dft", "known_error": "In our tests of r²SCAN on semiconductors and insulators without moments, the bulk modulus was typically 6% from the measured one (167 crystals), and the shear modulus 4%, mostly too high (57)."}, "notes": ["The constants are the independent ones, in Voigt's notation, with x along a and y in the plane of a and b.", "The first three moduli are a polycrystal's, as Hill's means of Reuss's and Voigt's bounds, and they give the sound speeds and the Debye temperature. The hydrostatic bulk modulus is a single crystal's, in the limit of zero pressure. The minimum conductivity is Cahill's estimate of what vibrations alone would carry in the same solid fully disordered, at high temperature, and isn't the crystal's.", "An elastically stable crystal can still have unstable vibrations.", "The remaining notes are on the crystal's structure and ground state.", "r²SCAN puts Cu's and Ag's filled d levels too high, so such a compound's gap is typically 0.6 to 1.1 eV too narrow, and can close."], "caution": "The crystal's structure or ground state is in some doubt; see the notes after the results.", "structure": {"cell": {"a": 16.073, "b": 4.298, "c": 8.858, "beta": 114.34}, "sites": [["Rb", "4i", 0.1329, 0, 0.0414], ["Ag", "4i", 0.0604, 0, 0.4054], ["Ag", "4i", 0.3111, 0, 0.5865], ["Ag", "4i", 0.4025, 0, 0.3493], ["S", "4i", 0.1967, 0, 0.704], ["S", "4i", 0.4805, 0, 0.773]], "relaxed_in": "r²SCAN", "starting_structure": "a calculated one from the Materials Project"}, "values": {"bulk_modulus_GPa": 36.3, "shear_modulus_GPa": 13.3, "young_modulus_GPa": 35.5, "poisson_ratio": 0.34, "elastically_stable": true, "elastic_constants_GPa": {"C11": 72.0, "C12": 26.3, "C13": 22.4, "C22": 66.3, "C23": 25.0, "C33": 48.2, "C44": 15.6, "C55": 11.7, "C66": 10.0, "C15": -1.7, "C25": 3.9, "C35": 2.9, "C46": 6.7}, "density_g_per_cm3": 5.64, "hydrostatic_bulk_modulus_GPa": 35.4, "bulk_modulus_bounds_GPa": [35.4, 37.1], "shear_modulus_bounds_GPa": [11.6, 15.0], "universal_anisotropy_index": 1.5, "bulk_over_shear_modulus": 2.73, "young_moduli_along_x_y_z_GPa": [56.3, 49.0, 35.9], "linear_compressibilities_along_x_y_z_per_TPa": [6.68, 7.41, 14.1], "longitudinal_sound_speed_km_per_s": 3.09, "transverse_sound_speed_km_per_s": 1.54, "mean_sound_speed_km_per_s": 1.72, "debye_temperature_K": 180, "minimum_lattice_thermal_conductivity_W_per_m_K": 0.42}, "ground_state": {"method": "r²SCAN", "program": "dft", "energy_above_hull_meV_per_atom": 9, "magnetic_order": "none"}, "notes_on_the_results": {"notes": ["The remaining notes are on the crystal's structure and ground state.", "Another structure of this formula, one from OQMD in space group P-3m1, lies 6 meV per atom below the crystal."]}, "run_times": {"this_property": ["r²SCAN relaxation in a fixed cell for the elastic constants, 9 runs (12 atoms, 200 k-points): from 12 s (2 steps) to 50 s (5 steps) on 16 vCPUs (AMD EPYC), summing to 4.6 min.", "r²SCAN single point for the elastic constants (12 atoms, 200 k-points): 13 s on 16 vCPUs (AMD EPYC).", "Together these used 77 vCPU-minutes."]}}